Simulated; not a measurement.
{"formula": "Be2SnSiP4", "space_group": "I-4", "property": "surface energy and band edges", "of": {"face": "(0 0 1)", "terminations": ["2 P, with BeSi at 1.24 Å beneath it as cut", "BeSn, with 2 P at 1.40 Å beneath it as cut"]}, "method": {"name": "r²SCAN on a slab", "program": "dft"}, "notes": ["The cut breaks 7.2 Be–P (2.17 Å) and 7.2 Sn–P (2.49 Å) bonds per nm², for the two new faces together.", "The slab's two sides differ, so its energy and stress are their means, and any pair of numbers is in the order of the terminations.", "The slab is bare and stoichiometric. A learned potential (PET-OMat) chose its cut.", "The values leave out spin–orbit coupling.", "The remaining notes are on the crystal's structure and ground state.", "The gap in r²SCAN is typically 20 to 30% too narrow, by our tests."], "caution": "Some of these results are doubtful; see the notes after them.", "values": {"mean_surface_energy_J_per_m2": null, "ionisation_energy_eV": null, "electron_affinity_eV": null}, "structure": {"cell": {"a": 5.262, "c": 10.539}, "sites": [["Be", "2a", 0, 0, 0], ["Be", "2c", 0, 0.5, 0.25], ["Sn", "2b", 0, 0, 0.5], ["Si", "2d", 0, 0.5, 0.75], ["P", "8g", 0.2187, 0.2283, 0.1327]], "relaxed_in": "r²SCAN", "starting_structure": "a calculated one from the Open Quantum Materials Database", "slab": {"atoms": 32, "thickness_A": 21.1, "surface_cell": {"a": 5.26, "b": 5.26, "gamma": 90.0}}}, "ground_state": {"method": "r²SCAN", "program": "dft", "energy_above_hull_meV_per_atom": 18, "magnetic_order": "none"}, "notes_on_the_results": {"notes": ["As cut, the slab has an electric field inside, from a polar cut or from charge that passes between its sides, and it wasn't relaxed. Another termination of this face needn't have one. Such a field tilts a slab's levels, and makes its energy depend on its thickness. So its figures are unreliable, and none is given as a value."], "on_the_method": {"known_error": "None applies, since it gives no value."}}, "run_times": {"this_property": ["The learned potential PET-OMat, first guess at the structure, which DFT may not use (8 atoms): 8 s on 4 vCPUs (Intel Xeon).", "The learned potential PET-OMat, screening and relaxations of candidate slabs, 3 runs (at most 128 atoms): from 71 s (1 face) to 7.4 min (14 faces) on 16 vCPUs, summing to 9.9 min.", "r²SCAN single point, 26 runs: from 10 s (24 atoms, 16 k-points, cell with vacuum) to 4.4 min (80 atoms, 54 k-points, cell with vacuum) on 16 vCPUs (AMD EPYC), summing to 26 min.", "r²SCAN single point, 6 runs: from 9 s (8 atoms, 80 k-points) to 26 s (24 atoms, 9 k-points, cell with vacuum) on 4 vCPUs (AMD EPYC), summing to 89 s.", "r²SCAN relaxation in a fixed cell, 10 runs (cell with vacuum): from 14 s (24 atoms, 9 k-points, 5 steps) to 2.8 min (80 atoms, 24 k-points, 7 steps) on 16 vCPUs (AMD EPYC), summing to 10 min.", "r²SCAN single point with band energies, 2 runs (cell with vacuum): 53 s (40 atoms, 25 k-points, bands at 20 k-points) and 1.9 min (64 atoms, 18 k-points, bands at 22 k-points) on 16 vCPUs (AMD EPYC).", "r²SCAN single point with band energies, 2 runs (8 atoms, bands at 1 k-point): 6 s (4×4×4 k-mesh) and 8 s (5×5×5 k-mesh) on 4 vCPUs (AMD EPYC).", "HSE06 single point with band energies (8 atoms, 5×5×5 k-mesh, bands at 2 k-points): 9 s on 16 vCPUs (AMD EPYC).", "HSE06 single point, 4 runs (cell with vacuum): from 1.8 min (24 atoms, 9 k-points) to 47 min (48 atoms, 12 k-points) on 16 vCPUs (AMD EPYC), summing to 74 min.", "Together these used 33 vCPU-hours.", "These runs were for 5 cuts of its faces together."]}}